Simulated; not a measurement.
{"formula": "MnAuAl2", "space_group": "P4/mmm", "property": "magnetic ground state among collinear orders", "method": {"name": "r²SCAN", "program": "dft", "known_error": "On metals of V to Ni other than oxides and halides in our tests, it told rightly whether a magnet has a net moment or is an antiferromagnet in 82 of 96, made strong magnets' net moments 14% too large on average, and gave moments to 13 of 22 that have no magnetic order. Its competing phases and elements may have used any of our builds. Put on one zero, their energies agreed within 0.13 meV per atom in nine of ten, but about one magnetic run in fifty ended in another state."}, "notes": ["The moments are spins alone, and a site's is that within a sphere whose radius is about 0.4 of its atom's shortest bond.", "The values with spin–orbit coupling rest on a further run, with no atom moved and the spins started along c. All the others leave it out.", "Moments that are too large can reverse the polarisation's sign, as they do in iron.", "In our tests r²SCAN made most magnetic metals' net moments too large, a few by over half. A weak moment can be several times too large, and even a large one may not be real."], "caution": "Some of these results are doubtful; see the notes after them.", "structure": {"cell": {"a": 4.01, "c": 3.718}, "sites": [["Mn", "1a", 0, 0, 0], ["Au", "1c", 0.5, 0.5, 0], ["Al", "2e", 0, 0.5, 0.5]], "relaxed_in": "r²SCAN", "starting_structure": "a calculated one from the Alexandria database"}, "values": {"magnetic_order": "ferromagnetic", "kind_of_order_is_decided_in_this_method": true, "net_moment_μB_per_formula_unit": 3.15, "magnetisation_T": 0.61, "site_moments_μB": {"Mn": 3.42, "Al": -0.09}, "spin_polarisation_at_fermi_level_percent": -24, "with_spin_orbit": {"sizes_of_spin_moments_μB": {"Mn": 3.42}, "net_spin_moment_μB_per_formula_unit": 3.15}, "without_it_on_the_same_k_points": {"sizes_of_spin_moments_μB": {"Mn": 3.42}, "net_spin_moment_μB_per_formula_unit": 3.15}, "list_of_orders": [{"order": "parallel spins", "energy_meV_per_magnetic_atom": 0}, {"order": "spins opposed in none of the Mn–Mn pairs at 3.73 Å and 1/4 at 4.00 Å", "energy_meV_per_magnetic_atom": 19.5}, {"order": "spins opposed in all of the Mn–Mn pairs at 3.73 Å and all at 4.00 Å", "energy_meV_per_magnetic_atom": 63}, {"order": "spins opposed in none of the Mn–Mn pairs at 3.73 Å and half at 4.00 Å", "energy_meV_per_magnetic_atom": 65}]}, "ground_state": {"method": "r²SCAN", "program": "dft", "energy_above_hull_meV_per_atom": 68}, "notes_on_the_results": {"notes": ["By their coarse meshes of k-points, the list's energies can be several meV off.", "The polarisation is averaged over about 0.1 eV, and is negative since it favours the minority spin.", "This is the lowest state found from seven collinear starts. The list's distances and energies, per Mn, are from rougher runs with fewer k-points, on the structure relaxed from parallel spins. With the two compared states relaxed and with the full k-points, the best other state lies 13.3 meV per Mn higher. The best other state turns over less often than the simplest orders do, as with two layers up and two down, or unevenly, as with one spin in four. Against parallel spins, the lowest of the simplest lies at +57 meV per Mn with the full k-points. The list leaves out further states, from +134 up."]}}